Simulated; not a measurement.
{"formula": "YAl3N4", "space_group": "Cm", "property": "a dopant's or impurity's charge states, levels and formation energy", "of": {"defect": "As on Y's site"}, "series": ["Guests on Y's site in YAl3N4 (Cm)", "As on Y's site in different crystals"], "results": {"r²SCAN": {"method": {"name": "r²SCAN supercell at one k-point, searched from several starting structures in PBEsol, corrected for its size, and set against HSE06's band edges, with the energies of the states that are stable or nearly so from a larger supercell of 144 atoms", "program": "VASP 6.6.1 for the supercells and the alignment of the band edges, and our DFT code for the host's permittivities, gap in HSE06 and competing phases, with our own scripts for the search, the relaxations and the size correction", "known_error": "As it's run here, against 16 measured levels of s and p elements on a site (12 in Si or Ge), this method was 0.09 eV off on average, or 7% of the gap (34% at worst), where guessing mid-gap is 31% off. That passed our mark. It gave no value for 2 more. The tests of the method as it's run here weren't blind: the calculation, and our rules for which values count, were refined after results on those cases had been seen, though nothing was fitted to them. Formation energies were checked only for 8 interstitial 3d metals in Si, and were 0.43 eV (16%) from measured ones on average, and mostly too low.", "formation_energies": "They are VASP's, all lowered by 0.05 eV, which is our DFT code's difference from it on single points at a charge of +2, each with its own elements. That is because VASP's PAW files here are lighter."}, "values": {"host_band_gap_in_HSE06_eV": 3.71, "stable_charges": null, "transition_levels": [{"charges": "+2/+1", "above_valence_band_eV": null, "below_conduction_band_eV": null}, {"charges": "+1/0", "above_valence_band_eV": null, "below_conduction_band_eV": null}], "formation_energy_with_fermi_level_at_valence_band_top_eV": {"+2": -3.33, "+1": null, "0": 2.18, "-1": 6.01, "-2": 9.85}, "formation_energy_with_fermi_level_in_mid_gap_eV": null, "growth_for_these_energies": {"favours_the_defect": "most", "chemical_potentials_from_elements_at_0_K_eV": {"As": -0.75, "Y": -2.89}, "in_equilibrium_with": ["the phases into which the crystal would decompose, in its place", "N₂ gas at 1000 K and 1 bar", "solid YAs from the Materials Project", "solid YN from the Materials Project"]}, "unpaired_electrons": {"+2": 0, "+1": 1, "0": 0}}, "bader_charges": {"method": "Bader's partition of r²SCAN's density in our DFT code, on VASP's structures and spins, in units of e. They are usually much smaller than formal charges.", "by_the_cell's_charge": {"+2": {"guest": 2.2, "atom_that_it_replaces": 1.93, "nearest_neighbours": [{"element": "N", "count": 4, "mean_charge": -1.99, "in_the_perfect_crystal": -2.27}]}, "0": {"guest": 1.28, "atom_that_it_replaces": 1.93, "nearest_neighbours": [{"element": "N", "count": 3, "mean_charge": -2.05, "in_the_perfect_crystal": -2.24}]}}}, "second_code": {"method": "Our DFT code repeated the stable states in r²SCAN as single points on VASP's structures and spins, with its own PAW files and its own energies of the elements. It then searched each for a lower electronic state, with the spin free and the atoms held. The structures, the band edges, any change in a larger supercell and any hydrogen-like estimate are taken from the first calculation, so those aren't checked. For a localised carrier only the closed shell at its structure was repeated, since its energy is taken from that.", "search_by_charge": {"+2": "It found no state more than 0.05 eV lower.", "0": "It found no state more than 0.05 eV lower."}}}, "HSE06": {"method": {"name": "HSE06 supercell at one k-point, with the atoms relaxed from where r²SCAN left them after a search in PBEsol, and corrected for its size, with r²SCAN's changes of energy in a larger supercell of 144 atoms", "program": "Our DFT code, after the semilocal runs in VASP 6.6.1, with our own scripts for the search, the relaxations and the size correction", "known_error": "As it's run here, against 18 measured levels of s and p elements on a site (13 in Si or Ge), this method was 0.08 eV off on average, or 9% of the gap (36% at worst), and mostly too high, where guessing mid-gap is 32% off. That passed our mark. The tests of the method as it's run here weren't blind: the calculation, and our rules for which values count, were refined after results on those cases had been seen, though nothing was fitted to them."}, "values": {"host_band_gap_eV": 3.73, "stable_charges": [2, 0], "transition_levels": [{"charges": "+2/0", "above_valence_band_eV": 2.77, "below_conduction_band_eV": 0.96}]}}, "DD-RSH-CAM": {"method": {"name": "DD-RSH-CAM supercell at one k-point, with the atoms relaxed from where r²SCAN left them after a search in PBEsol, and corrected for its size, with r²SCAN's changes of energy in a larger supercell of 144 atoms", "program": "Our DFT code, after the semilocal runs in VASP 6.6.1, with our own scripts for the search, the relaxations and the size correction", "known_error": "As it's run here, against 16 measured levels of s and p elements on a site (13 in Si or Ge), this method was 0.10 eV off on average, or 10% of the gap (42% at worst), and mostly too high, where guessing mid-gap is 31% off. That passed our mark. It gave no value for 2 more. The tests of the method as it's run here weren't blind: the calculation, and our rules for which values count, were refined after results on those cases had been seen, though nothing was fitted to them."}, "values": {"host_band_gap_eV": 4.26, "stable_charges": [2, 0, -2], "transition_levels": [{"charges": "+2/0", "above_valence_band_eV": 3.31, "below_conduction_band_eV": 0.94}, {"charges": "0/-2", "above_valence_band_eV": 4.23, "below_conduction_band_eV": 0.03}]}}}, "formation_energy_from_the_elements_in_mid_gap": {"about": "The guest comes from its element at 0 K, and any atom that it replaces returns to its own, so no compound limits their chemical potentials. The Fermi level is in the middle of HSE06's gap, and each method has its own lowest charge there. The elements have r²SCAN's structures and magnetic orders in each method, but for weak moments and moves worth under 0.05 eV, and any change that r²SCAN found in a larger supercell is added in each. Unless it's noted otherwise, the r²SCAN and rev-vdW-DF2 values are VASP's, shifted by our DFT code's difference from it on single points in r²SCAN. The HSE06 value comes from the same code and supercells as its levels, with no dispersion forces. The rev-vdW-DF2 value comes from single points in VASP on r²SCAN's structures and spins, at each charge within 0.5 eV of the lowest in r²SCAN. HSE06's and rev-vdW-DF2's formation energies haven't been checked against measurements. HSE06's value rests on elemental Y, and a hybrid is poorly suited to a metal with partly filled d bands.", "r²SCAN": {"no_value": "It isn't settled in this method."}, "HSE06": {"program": "our DFT code", "charge": 2, "energy_eV": 2.48, "by_charge_with_fermi_level_at_valence_band_top_eV": {"+2": -1.25, "0": 4.29}}, "rev-vdW-DF2": {"no_value": "It isn't settled in this method."}}, "explaining_quantities": {"about": "These are for the first supercell, and the charges that came out stable, except those whose energy is only an estimate. Each functional relaxes from the last one's structure, and stops once it's predicted to gain under 8 meV more (16 in r²SCAN, after its first step), so distances may be a few hundredths of an Å off its own minimum, or still the last one's. One k-point can split bonds that should be equal, by as much as 6% for a soft centre in a narrow gap, and so a splitting of that size doesn't show a real distortion. A guest's move off its site may be false too. Orbitals are Kohn–Sham ones at the supercell's one k-point, which misses the band edges, and count from that functional's own valence-band top with no correction for the cell's charge, so they aren't transition levels. The nearest atoms needn't all be bonded.", "host_band_edges_on_r²SCAN's_structure_with_the_mean_potentials_aligned": {"r²SCAN": {"valence_band_top_eV": 0.0, "conduction_band_bottom_eV": 2.99}, "HSE06": {"valence_band_top_eV": -0.67, "conduction_band_bottom_eV": 3.04}}, "host_static_permittivity_in_r²SCAN_principal_values": [9.7, 9.8, 11.6], "r²SCAN": {"moments_and_shares": "within VASP's atomic spheres", "nearest_atoms_of_the_replaced_atom_Å": {"N": [2.13, 2.13, 2.2, 2.21]}, "by_charge": {"+2": {"is_settled": false, "nearest_atoms_Å": {"N": [1.79, 1.8, 1.86, 1.86]}, "guest_off_its_site_Å": 0.03, "largest_move_of_a_host_atom_Å": 0.37, "the_cell's_moment_μB": 0, "highest_filled_orbital": {"eV": -0.12, "percent_on_the_guest": 0}, "lowest_empty_orbital": {"eV": 3.55, "percent_on_the_guest": 10}}, "+1": {"is_settled": false, "nearest_atoms_Å": {"N": [1.85, 1.85, 1.96, 2.26]}, "guest_off_its_site_Å": 0.07, "largest_move_of_a_host_atom_Å": 0.27, "percent_of_the_trapped_carrier_on_the_guest": 28}, "0": {"is_settled": false, "nearest_atoms_Å": {"N": [1.86, 1.86, 2.0, 2.78]}, "guest_off_its_site_Å": 0.1, "largest_move_of_a_host_atom_Å": 0.54, "the_cell's_moment_μB": 0, "highest_filled_orbital": {"eV": 1.31, "percent_on_the_guest": 22}, "lowest_empty_orbital": {"eV": 3.77, "percent_on_the_guest": 5}}}}, "HSE06": {"moments_and_shares": "Hirshfeld's and Voronoi's, in our DFT code", "nearest_atoms_of_the_replaced_atom_Å": {"N": [2.12, 2.12, 2.19, 2.21]}, "by_charge": {"+2": {"nearest_atoms_Å": {"N": [1.79, 1.79, 1.85, 1.85]}, "guest_off_its_site_Å": 0.04, "largest_move_of_a_host_atom_Å": 0.38, "the_cell's_moment_μB": 0, "highest_filled_orbital": {"eV": -0.11, "percent_on_the_guest": 0}, "lowest_empty_orbital": {"eV": 4.41, "percent_on_the_guest": 4}}, "0": {"nearest_atoms_Å": {"N": [1.85, 1.85, 1.98, 2.81]}, "guest_off_its_site_Å": 0.1, "largest_move_of_a_host_atom_Å": 0.57, "the_cell's_moment_μB": 0, "highest_filled_orbital": {"eV": 1.45, "percent_on_the_guest": 22}, "lowest_empty_orbital": {"eV": 4.55, "percent_on_the_guest": 4}}}}, "DD-RSH-CAM": {"moments_and_shares": "Hirshfeld's and Voronoi's, in our DFT code", "nearest_atoms_of_the_replaced_atom_Å": {"N": [2.12, 2.12, 2.19, 2.21]}, "by_charge": {"+2": {"nearest_atoms_Å": {"N": [1.78, 1.78, 1.84, 1.84]}, "guest_off_its_site_Å": 0.04, "the_cell's_moment_μB": 0, "highest_filled_orbital": {"eV": -0.11, "percent_on_the_guest": 0}, "lowest_empty_orbital": {"eV": 5.05, "percent_on_the_guest": 2}}, "0": {"nearest_atoms_Å": {"N": [1.84, 1.84, 1.97, 2.84]}, "guest_off_its_site_Å": 0.11, "largest_move_of_a_host_atom_Å": 0.58, "the_cell's_moment_μB": 0, "highest_filled_orbital": {"eV": 1.56, "percent_on_the_guest": 24}, "lowest_empty_orbital": {"eV": 5.17, "percent_on_the_guest": 3}}, "-2": {"nearest_atoms_Å": {"N": [1.89, 1.9, 2.7], "Al": [2.69]}, "guest_off_its_site_Å": 0.57, "largest_move_of_a_host_atom_Å": 0.99, "the_cell's_moment_μB": 0, "highest_filled_orbital": {"eV": 2.34, "percent_on_the_guest": 34}, "lowest_empty_orbital": {"eV": 5.08, "percent_on_the_guest": 12}}}}}, "structure": {"host": {"relaxed_in": "r²SCAN", "relaxed_by": "our DFT code", "cell": {"a": 11.845, "b": 3.271, "c": 5.736, "beta": 118.34}, "sites": [["Y", "2a", 0, 0, 0], ["Al", "2a", 0.2359, 0, 0.8852], ["Al", "2a", 0.4979, 0, 0.4855], ["Al", "2a", 0.7508, 0, 0.414], ["N", "2a", 0.053, 0, 0.6809], ["N", "2a", 0.3036, 0, 0.2896], ["N", "2a", 0.5731, 0, 0.2669], ["N", "2a", 0.7878, 0, 0.784]], "starting_structure": "an ordered model of a disordered alloy, made by putting other elements into a structure from the Materials Project or the Crystallography Open Database and relaxing it with the learned potential PET-OMat"}, "defect_in_r²SCAN": {"supercell_vectors_Å": [[0.0, -9.812, 0.0], [9.133, 0.0, 5.029], [-8.634, -4.906, 5.067]], "the_16_nearest_atoms_from_the_guest_by_charge_Å": {"+2, not settled": [["N", 0.15, 1.37, 1.14], ["N", 0.15, -1.38, 1.14], ["N", 1.3, -0.01, -1.33], ["N", -1.61, -0.01, -0.94], ["Al", 3.13, -0.01, -0.48], ["Al", -1.35, 1.57, 2.4], ["Al", -1.35, -1.58, 2.4], ["Al", 1.92, 1.57, 2.04], ["Al", 1.91, -1.58, 2.03], ["Al", -1.24, -0.01, -2.98], ["Y", 0.04, 3.23, -0.02], ["Y", 0.04, -3.25, -0.02], ["Al", -2.74, 1.68, -0.52], ["Al", -2.75, -1.69, -0.52], ["N", 2.92, -0.01, 1.49], ["Al", 1.34, 1.67, -2.58]], "+1, not settled": [["N", 0.12, 1.41, 1.19], ["N", 0.12, -1.4, 1.21], ["N", -1.71, 0.01, -0.97], ["N", 1.54, 0.02, -1.65], ["Al", -1.35, -1.58, 2.4], ["Al", 1.9, -1.56, 2.01], ["Al", -1.34, 1.6, 2.4], ["Al", 1.9, 1.58, 2.0], ["Y", 0.07, -3.2, -0.06], ["Al", 3.15, 0.01, -0.61], ["Y", 0.07, 3.22, -0.06], ["Al", -1.23, 0.01, -2.99], ["N", 2.91, 0.01, 1.42], ["Al", -2.74, -1.65, -0.56], ["Al", -2.74, 1.67, -0.56], ["Al", 1.41, -1.63, -2.65]], "0, not settled": [["N", 0.28, 1.4, 1.19], ["N", 0.28, -1.4, 1.19], ["N", 1.42, 0.0, -1.42], ["N", -2.38, 0.0, -1.44], ["Al", -1.29, -1.58, 2.31], ["Al", -1.29, 1.58, 2.31], ["Y", 0.02, 3.17, -0.08], ["Y", 0.03, -3.17, -0.08], ["Al", 3.16, 0.0, -0.53], ["Al", 2.0, -1.56, 2.0], ["Al", 2.0, 1.56, 2.01], ["N", 2.99, 0.0, 1.44], ["Al", 1.34, 1.62, -2.62], ["Al", -2.85, -1.65, -0.69], ["Al", -2.85, 1.65, -0.69], ["Al", 1.35, -1.62, -2.62]]}}}, "notes": {"on all the methods": ["Charges from +2 to −2 were calculated, in a supercell of 72 atoms whose images lie 9.8 Å apart. There, at one mean-value k-point, away from Γ, VASP relaxed 74 defect structures with PBEsol, and then, with r²SCAN, the best at each charge that the defect held. A relaxation stops, often at its first step in the second functional, once it is predicted to gain under 4 meV more in the first or 8 meV in the second (16 after its first step), and that gain is counted. One that runs out of steps may have up to 50 meV left. The size correction (after Kumagai and Oba) uses a static permittivity of 9.7 to 11.6 by axis. Of the structures in PBEsol, 40 began from random distortions, at charges of +2, 0, −1 and −2. Where PBEsol left other forms near the best there, the lowest few were relaxed in r²SCAN too. Last, eight in PBEsol began from the best structure of a nearby charge. That stage found no clearly lower state that is counted.", "Only the nearest neighbours are listed, so longer bonds may be left out.", "Every value leaves out spin–orbit coupling, which in r²SCAN hardly changes the host's gap.", "The host was relaxed with its symmetry kept. On a coarser k-mesh that both codes took, VASP's gap with the supercell's PAW files differs from our DFT code's in HSE06 by −0.021 eV (−0.6%), and in DD-RSH-CAM by −0.032 eV (−0.8%).", "DD-RSH-CAM's share of exact exchange comes from the electronic permittivity in r²SCAN, and wasn't made self-consistent. Fitted to the screening in the random-phase approximation on r²SCAN's bands, its inverse range is 1.39 Å⁻¹.", "The search can still miss a lower structure. In 91 settled defects of a random sample, twelve further random starting structures at each charge that they held lowered the least energy at some Fermi level by over 0.1 eV in 11, in r²SCAN's first supercell. The median of those falls was 0.4 eV (17% of the gap), and the largest 1.9 eV. Counting unstable charges too, 27 of 424 states fell by over 0.1 eV. This record's values include no such further random structures.", "To scale any error here, 0.1 eV is 2.7% of this crystal's gap in HSE06. The tests and other runs of ours that the methods' notes cite mostly used earlier builds of the programs."], "on r²SCAN": ["Aligned by the mean electrostatic potential, HSE06's valence-band top lies 0.67 eV below r²SCAN's, and its conduction-band bottom 0.05 eV above r²SCAN's, whose gap is 2.99 eV with the supercell's settings. Unless it is said below, a deep level stays put while those edges move, so its depth changes by that edge's shift.", "With r²SCAN, VASP also relaxed the states that are stable or nearly so in a larger supercell, of 144 atoms whose images lie 12.4 Å apart, and corrected them likewise. That changed their energies by −0.06 eV at +2, −0.03 eV at +1 with the electron trapped, −0.31 eV at 0, −0.42 eV at −1 and −0.20 eV at −2. The results include those changes, while the structures and the relaxation that follows a capture are the first cell's. Any other charge takes the change of the nearest one that was repeated without a trapped carrier. Counting from the valence-band top, the first cell alone gave (+2/+1) at 2.56 eV; (+1/0) unsettled at 3.19 eV. Not all of that is settled.", "The charges' crossing (+2/0) lies 2.75 eV above the valence-band top. No negative state was found to be stable in the gap (though the crossing (0/−1) lies only 0.12 eV inside the conduction band).", "At a charge of +2, it has 4 N at 1.79 to 1.86 Å, where Y had 4 N at 2.12 to 2.21 Å. At a charge of 0, it has 3 N at 1.86 to 2.00 Å, where Y had 4 N at 2.12 to 2.21 Å (of which 1 N is now 2.78 Å away). At a charge of +1 the defect has the localised electron. 30% of its orbital is on one N, with 28% on one As and 27% in all on three more N nearby. The first N's bond to As, of 1.86 Å, lengthens by 0.40 Å, and its 3 bonds to Al, of 2.02 to 2.09 Å, shorten by between 0.10 and 0.17 Å. The N moves 0.32 Å relative to those neighbours.", "At a charge of −2 it or the atoms near it can rearrange, but the best such structure that was found misses being stable by 0.25 eV where it comes nearest: it has 2 N at 1.92 Å, where Y had 4 N at 2.12 to 2.21 Å (of which 2 N are now 2.65 to 2.91 Å away), and lies 0.6 Å off the site, and one N atom has moved 1.0 Å away from the defect's site.", "These energies put the crystal 276 meV per atom above its competing phases of other formulas, so it is taken as level with them, which narrows the chemical potentials' range or fixes them.", "The following capture's numbers are only for information, and aren't settled, since the energy of one of its two charges isn't. At a charge of +1 the defect can capture a hole from the valence-band top, which frees 2.59 eV. The atoms then move, by 2.1 amu^½ Å in mass-weighted distance, and give 1.43 eV to phonons, so the emission peaks at 1.16 eV. Of that relaxation, 0.20 eV is the correction for the cell's size, mostly for the ions' polarisation beyond it. The motion and its forces are only those within the cell. By the forces that set off that motion, the phonons' mean energy is 57 meV, and so the Huang–Rhys factor is 25. That makes the band 0.67 eV wide at half its height in the cold, and 0.75 eV at 300 K. The two states' parabolas cross 0.24 eV up, which is the classical barrier to capture without light. Any error in HSE06's gap passes into these energies.", "At a charge of +1 the electron is loosely trapped. In our tests such ones came out up to 1.1 eV deeper than in HSE06, so that charge's energy and levels aren't settled. That charge may be the lowest in mid-gap, so the energy there isn't settled.", "These numbers aren't settled, and are only for information. The charges that came out stable are +2, +1 and 0. With the Fermi level at the valence-band top, the formation energy came out at −0.73 eV at a charge of +1. A localised carrier's energy is from an orbital of the distorted cell without it, and moves with its band edge from r²SCAN to HSE06. Counted from the valence-band top, the runs put the level (+2/+1) at 2.60 eV and the level (+1/0) at 2.91 eV. In mid-gap the formation energy came out at 0.38 eV.", "N₂ is taken as no richer than at 1000 K and 1 bar, and all else is at 0 K. With the Fermi level less than 1.66 eV above the valence-band top its energy is below zero, so it would form until it had pushed the Fermi level back. No growth is in equilibrium with so unstable a crystal. ", "HSE06 often makes so wide a gap too narrow, by a few tenths of an eV or, in the widest, by over 2 eV, so levels may lie further from one edge or both than is given, and one just inside the true gap may be missed. The edges' error also passes into the formation energies of charged states, and of those with a shallow or localised carrier.", "The chemical potentials rest on energies at 0 K in r²SCAN, by our DFT code, of the elements, the host and any competing phases, each relaxed within its symmetry and searched for lower magnetic states in small cells. Those phases were picked from lists of known and predicted crystals by earlier calculations and learned potentials' estimates, so one may have been missed. Unmeasured cells that seem to be only the host with a little of the guest weren't counted."], "on HSE06": ["Our DFT code then relaxed the perfect cell and six of the defect's structures in HSE06, on the same lattice. The perfect cell's atoms moved by up to 0.01 Å, which gained 0.02 eV, and the defect's structures were given the same moves beforehand. The valence-band top and the gap of 3.73 eV are HSE06's by our DFT code for the crystal's own cell, whose atoms were relaxed likewise, but on a k-mesh and with its symmetry kept. That widened the gap by 0.02 eV.", "At each structure's end our DFT code searched for a lower electronic state, with the net spin free. The atoms were held in that search, so it can miss a state that is lower only once they have moved. For the states that count it found none more than 0.03 eV lower.", "With r²SCAN, VASP also relaxed the states that are stable or nearly so in a larger supercell, of 144 atoms whose images lie 12.4 Å apart, and corrected them likewise. That changed their energies by −0.06 eV at +2, −0.03 eV at +1, −0.31 eV at 0, −0.42 eV at −1 and −0.20 eV at −2. HSE06 wasn't run in that cell, and its energies at those charges are given the same changes. Any other charge takes the change of the nearest one that was repeated without a trapped carrier. Where its own electron is spread and not trapped, that state takes the change of the one without it.", "As the Fermi level rises through the gap, the defect's charge goes from +2 to 0. (+2/0) lies 2.77 eV above the valence-band top and 0.96 eV below the conduction-band bottom. It takes more than one electron at once (negative U), and there the charge +1 lies 0.47 eV higher. No negative state was found to be stable in the gap (though the crossing (0/−1) lies only 0.13 eV inside the conduction band).", "Counting from the valence-band top, the study from r²SCAN's energies, in HSE06's gap of 3.71 eV on r²SCAN's structure, has (+2/+1) at 2.59 eV; (+1/0) unsettled at 2.91 eV. That study's energy at a charge of +1 isn't plain r²SCAN's, whose self-interaction tends to spread a carrier. The trapped electron's energy is taken from its orbital, as calculated in the same structure without that carrier. Not all of that study's levels are settled.", "At a charge of +2, it has 4 N at 1.79 to 1.85 Å, where Y had 4 N at 2.12 to 2.21 Å. At a charge of 0, it has 3 N at 1.85 to 1.98 Å, where Y had 4 N at 2.12 to 2.21 Å (of which 1 N is now 2.81 Å away).", "At a charge of −2 it can rearrange, but the best such structure that was found misses being stable by 0.14 eV where it comes nearest: it has 2 N at 1.91 Å, where Y had 4 N at 2.12 to 2.21 Å (of which 2 N are now 2.66 to 2.92 Å away), and lies 0.6 Å off the site, and one N atom has moved 1.0 Å away from the defect's site.", "The defect's own relaxation in HSE06 gained 0.02 eV at +2, 0.02 eV at +1, 0.02 eV at 0, 0.01 eV at −1 and 0.01 eV at −2. With self-interaction taken out, the study in r²SCAN traps an electron 1.12 eV from the conduction-band bottom, at a charge of +1. Methods can differ by half an eV or more on such a carrier, even on one structure.", "The following capture's numbers are only for information, and aren't settled, since one of its two states isn't counted as stable. At a charge of 0 the defect can capture a hole from the valence-band top, which frees 2.30 eV. Of that relaxation, 0.19 eV is the correction for the cell's size, mostly for the ions' polarisation beyond it. The motion and its forces are only those within the cell. By the forces that set off that motion, the phonons' mean energy is 51 meV, and so the Huang–Rhys factor is 26. That makes the band 0.61 eV wide at half its height in the cold, and 0.70 eV at 300 K. The two states' parabolas cross 0.18 eV up, which is the classical barrier to capture without light. Any error in HSE06's gap passes into these energies. This capture is at the level (+1/0), 2.30 eV above the valence-band top and 1.43 eV below the conduction-band bottom. That isn't among the levels above, since the state at a charge of +1 misses being stable by 0.47 eV where it comes nearest. In that state, with one unpaired electron and 73% of the atoms' spin on one As and three N, it has 4 N at 1.84 to 2.00 Å, where Y had 4 N at 2.12 to 2.21 Å.", "HSE06 often makes so wide a gap too narrow, by a few tenths of an eV or, in the widest, by over 2 eV, so levels may lie further from one edge or both than is given, and one just inside the true gap may be missed."], "on DD-RSH-CAM": ["Our DFT code then relaxed the perfect cell and six of the defect's structures in DD-RSH-CAM, on the same lattice. The perfect cell's atoms moved by up to 0.01 Å, which gained 0.03 eV, and the defect's structures were given the same moves beforehand. The valence-band top and the gap of 4.26 eV are DD-RSH-CAM's by our DFT code for the crystal's own cell, whose atoms were relaxed likewise, but on a k-mesh and with its symmetry kept. That widened the gap by 0.04 eV. DD-RSH-CAM's share of exact exchange falls from 100% at short range to 20% at long range, which is the inverse of the crystal's electronic permittivity, and is half way between at 0.3 Å.", "At each structure's end our DFT code searched for a lower electronic state, with the net spin free. The atoms were held in that search, so it can miss a state that is lower only once they have moved. For the states that count it found none more than 0.03 eV lower.", "With r²SCAN, VASP also relaxed the states that are stable or nearly so in a larger supercell, of 144 atoms whose images lie 12.4 Å apart, and corrected them likewise. That changed their energies by −0.06 eV at +2, −0.03 eV at +1, −0.31 eV at 0, −0.42 eV at −1 and −0.20 eV at −2. DD-RSH-CAM wasn't run in that cell, and its energies at those charges are given the same changes. Any other charge takes the change of the nearest one that was repeated without a trapped carrier. Where its own electron is spread and not trapped, that state takes the change of the one without it.", "As the Fermi level rises through the gap, the defect's charge goes from +2 to 0, then −2. (+2/0) lies 3.31 eV above the valence-band top and 0.94 eV below the conduction-band bottom. It takes more than one electron at once (negative U), and there the charge +1 lies 0.49 eV higher. (0/−2) lies 4.23 eV above the valence-band top and 0.03 eV below the conduction-band bottom. It takes more than one electron at once (negative U), and there the charge −1 lies 0.11 eV higher.", "Counting from the valence-band top, the study from r²SCAN's energies, in HSE06's gap of 3.7 eV, has (+2/+1) at 2.59 eV; (+1/0) unsettled at 2.91 eV. That puts (+2/+1) 1.12 eV below HSE06's conduction-band bottom. That study's energy at a charge of +1 isn't plain r²SCAN's, whose self-interaction tends to spread a carrier. The trapped electron's energy is taken from its orbital, as calculated in the same structure without that carrier. Not all of that study's levels are settled.", "At a charge of +2, it has 4 N at 1.78 to 1.84 Å, where Y had 4 N at 2.12 to 2.21 Å. At a charge of 0, it has 3 N at 1.84 to 1.97 Å, where Y had 4 N at 2.12 to 2.21 Å (of which 1 N is now 2.84 Å away). At a charge of −2, it has 2 N at 1.90 Å, where Y had 4 N at 2.12 to 2.21 Å (of which 2 N are now 2.70 to 2.95 Å away), and lies 0.6 Å off the site, and one N atom has moved 1.0 Å away from the defect's site.", "The defect's own relaxation in DD-RSH-CAM gained 0.02 eV at +2, 0.03 eV at +1, 0.04 eV at 0, 0.03 eV at −1 and 0.02 eV at −2. With self-interaction taken out, the study in r²SCAN traps an electron 1.12 eV from the conduction-band bottom, at a charge of +1. Methods can differ by half an eV or more on such a carrier, even on one structure.", "The following capture's numbers are only for information, and aren't settled, since one of its two states isn't counted as stable. At a charge of 0 the defect can capture a hole from the valence-band top, which frees 2.82 eV. Of that relaxation, 0.19 eV is the correction for the cell's size, mostly for the ions' polarisation beyond it. The motion and its forces are only those within the cell. By the forces that set off that motion, the phonons' mean energy is 53 meV, and so the Huang–Rhys factor is 26. That makes the band 0.63 eV wide at half its height in the cold, and 0.72 eV at 300 K. The two states' parabolas cross 0.39 eV up, which is the classical barrier to capture without light. Any error in DD-RSH-CAM's gap passes into these energies. This capture is at the level (+1/0), 2.82 eV above the valence-band top and 1.44 eV below the conduction-band bottom. That isn't among the levels above, since the state at a charge of +1 misses being stable by 0.49 eV where it comes nearest. In that state, with one unpaired electron and 63% of the atoms' spin on one N and one As, it has 4 N at 1.83 to 2.35 Å, where Y had 4 N at 2.12 to 2.21 Å.", "That near the conduction-band bottom, and at so high a charge, (0/−2) may not lie in the gap at all, given the error of the correction for the cell's size."]}, "run_times": ["HSE06 single point, with a search for lower states, in our DFT code, 2 runs (72 atoms): 175 to 240 s each on 8 vCPUs (AMD EPYC, Intel Xeon).", "HSE06 relaxation, with a search for lower states, in our DFT code, 8 runs (72 atoms): 117 to 1,339 s each on 8 vCPUs (AMD EPYC, Intel Xeon).", "HSE06 band edges of the host in our DFT code (8 atoms): 15 s on 16 vCPUs (AMD EPYC).", "HSE06 relaxation of the host's own cell in our DFT code (8 atoms): 34 s on 8 vCPUs (AMD EPYC).", "HSE06 band edges of the host in our DFT code (8 atoms): 35 s on 8 vCPUs (Intel Xeon).", "DD-RSH-CAM single point, with a search for lower states, in our DFT code, 2 runs (72 atoms): 261 to 601 s each on 8 vCPUs (AMD EPYC, Intel Xeon).", "DD-RSH-CAM relaxation, with a search for lower states, in our DFT code, 7 runs (72 atoms): 179 to 1,202 s each on 8 vCPUs (AMD EPYC, Intel Xeon).", "DD-RSH-CAM band edges of the host in our DFT code (8 atoms): 25 s on 16 vCPUs (AMD EPYC).", "DD-RSH-CAM relaxation of the host's own cell in our DFT code (8 atoms): 42 s on 8 vCPUs (AMD EPYC).", "DD-RSH-CAM band edges of the host in our DFT code (8 atoms): 39 s on 8 vCPUs (AMD EPYC).", "HSE06 single point of a reference in our DFT code, 2 runs (2 atoms): 65 to 66 s each on 8 vCPUs (AMD EPYC, Intel Xeon).", "r²SCAN single point, with a search for lower states, in our DFT code, 4 runs (72 atoms): 29 to 71 s each on 8 vCPUs (AMD EPYC, Intel Xeon).", "r²SCAN single point of a reference in our DFT code, 2 runs (2 atoms): 7 to 10 s each on 8 vCPUs (AMD EPYC, Intel Xeon)."]}